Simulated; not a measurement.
{"formula": "GdDySe2I2", "space_group": "Pmm2", "property": "effective masses", "method": {"name": "r²SCAN+rVV10 without spin–orbit coupling or phonons, as the bare bands' conductivity masses, averaged over each edge's carriers at 300 K", "program": "Our DFT code and BoltzTraP2 26.3.1"}, "notes": ["The layers lie in the ab plane.", "A carrier's mass is the harmonic mean over directions.", "The distance to the next band is the least at one k-point, among the states within 0.1 eV of the edge.", "Spin–orbit coupling on its heavy atoms can change the masses markedly.", "Real 4f levels, which are left out, can lie within the gap, and then take the place of a band edge.", "The moments are held in their order, which a real crystal may have lost at 300 K. Another order, even of nearly the same energy, can halve or double a heavy mass.", "The remaining notes are on the crystal's structure and ground state.", "Dy is calculated as trivalent, with its 4f electrons held in the core, so their moment and levels are left out. Its PAW file is pslibrary's, regenerated with an added f projector that was set by agreement with VASP.", "The gap in r²SCAN+rVV10 is usually too narrow, but the 4f levels that are left out, above all Pr's and Tb's, can really lie inside a wide gap, and make the real one narrower still.", "With spin–orbit coupling a gap in r²SCAN+rVV10 is usually too narrow, so it needn't be nearer the real one than the gap without.", "The ground state's values with spin–orbit coupling are our DFT code's without it, plus the changes that VASP finds in r²SCAN, since our DFT code can't add it with our PAW files that hold 4f electrons in the core.", "r²SCAN+rVV10 can choose the wrong magnetic order, or give one to a crystal that really has none."], "caution": "Some of these results are doubtful; see the notes after them.", "values": {"electron_mass_mₑ": 4.5, "electron_masses_by_direction_mₑ": {"along b": 2.7, "along a": 5.0, "along c": 12}, "electron_mass_within_layers_mₑ": 3.5, "electron_density_of_states_mass_mₑ": 6.9, "effective_density_of_conduction_states_at_300_K_per_cm3": 4.6e+20, "distance_to_the_next_conduction_band_of_its_spin_eV": 0.0, "hole_mass_mₑ": 0.92, "hole_masses_by_direction_mₑ": {"along b": 0.78, "along c": 0.98, "along a": 1.1}, "hole_mass_within_layers_mₑ": 0.9, "hole_density_of_states_mass_mₑ": 1.6, "effective_density_of_valence_states_at_300_K_per_cm3": 5.2e+19, "distance_to_the_next_valence_band_of_its_spin_eV": 0.0}, "structure": {"cell": {"a": 4.244, "b": 5.646, "c": 8.862}, "sites": [["Gd", "1a", 0, 0, 0], ["Dy", "1d", 0.5, 0.5, 0.2557], ["Se", "1b", 0, 0.5, 0.0403], ["Se", "1c", 0.5, 0, 0.2205], ["I", "1b", 0, 0.5, 0.4991], ["I", "1c", 0.5, 0, 0.7522]], "relaxed_in": "r²SCAN+rVV10", "starting_structure": "a calculated one from the Open Quantum Materials Database"}, "ground_state": {"method": "r²SCAN+rVV10", "program": "our DFT code", "energy_above_hull_meV_per_atom": 4, "magnetic_order_without_the_4f_moments_of_Dy": "antiferromagnetic"}, "notes_on_the_results": {"notes": ["HSE06 puts a band edge in another valley, so the masses may differ from these.", "The magnetic cell is twice as large as the crystal's primitive cell. That folds the bands, so the next band can be the same one, brought from another wavevector.", "The remaining notes are on the crystal's structure and ground state.", "The ground state's band edges weren't searched for again with spin–orbit coupling, so its gap with that may be too wide."], "on_the_method": {"known_error": "We have no test on magnets or on bands as narrow as its electrons', whose masses depend strongly on the functional, and whose real carriers often hop as small polarons."}}, "run_times": {"this_property": ["Our DFT code, r²SCAN+rVV10 single point with band energies, 7 runs (12 atoms, 135 k-points, spin-polarised): from 44 s (bands at 31 k-points) to 4.5 min (bands at 320 k-points) on 16 vCPUs (Intel Xeon), summing to 18 min.", "BoltzTraP2, band interpolation and Boltzmann transport (12 atoms, 28 bands, 570 irreducible k-points): 19 s on 4 vCPUs (Intel Xeon).", "Together these used 5.0 vCPU-hours."]}}